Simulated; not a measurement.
{"formula": "DyCo(CN)6", "space_group": "P6_3/mmc", "property": "relaxed structure and formation energy", "method": {"name": "r²SCAN", "program": "our DFT code", "known_error": "On compounds of trivalent lanthanides with 4f in the core in our tests, it missed measured volumes by 1.5% and five formation enthalpies by 0.1 eV per atom on average. Its competing phases and elements may have used one too. Put on one zero, their energies agreed within 0.13 meV per atom in nine of ten, but about one magnetic run in fifty ended in another state."}, "notes": ["A learned potential took the relaxation's first steps, and DFT finished it. No distortion of lower symmetry was looked for, except any that an order of spins or orbitals brings, so the crystal may be unstable against one.", "The hull is built from a list of measured and predicted phases of these elements, in the same method. Most of those were relaxed by a learned potential and then loosely by DFT, which in a few left the potential's cell as it was.", "Our list of phases has no other structure of this formula, so none was compared.", "Dy is calculated as trivalent, with its 4f electrons held in the core, so their moment and levels are left out. Its PAW file is pslibrary's, regenerated with an added f projector that was set by agreement with VASP.", "Holding 4f in the core leaves false steps in formation energy from one lanthanide to the next. The energy above the hull mostly cancels these steps. A frozen 4f shell overstates the lanthanides' contraction. In our r²SCAN tests against measured cells, insulators' volumes were typically 2% too large with Pr or Nd and 1 to 2% too small with Dy to Tm, against 0.5% too large with Y, La or Lu.", "The gap in r²SCAN is usually too narrow, but the 4f levels that are left out, above all Pr's and Tb's, can really lie inside a wide gap, and make the real one narrower still.", "r²SCAN puts the magnetic metals Cr, Fe and Co too low in energy beside many of their compounds, so this crystal's energy above the hull may be too high."], "values": {"formation_energy_eV_per_atom": -0.139, "energy_above_hull_meV_per_atom": 237, "band_gap_eV": 4.74, "gap_is_direct": false, "least_direct_gap_eV": 4.88, "density_g_per_cm3": 2.03, "volume_Å3_per_atom": 22.06, "magnetic_order_without_4f_moments": "none", "dimensions_of_bonding": 3, "is_polar": false, "nearest_neighbours_Å": {"C–N": 1.16, "Co–C": 1.87, "Dy–N": 2.35}, "neighbours": {"Dy": "6 N at 2.35 Å [DyN₆ trigonal prism]", "Co": "6 C at 1.87 Å [CoC₆ octahedron]", "C": "1 N at 1.16 Å and 1 Co at 1.87 Å (N–C–Co 179°)", "N": "1 C at 1.16 Å and 1 Dy at 2.35 Å"}, "lowest_mixture_of_other_formulas": [{"formula": "Dy2(CN2)3", "space_group": "C2/m", "share_of_atoms": 0.393, "formation_energy_eV_per_atom": -0.948, "structure_is_by_analogy": true}, {"formula": "C", "share_of_atoms": 0.321}, {"formula": "N2", "space_group": "Pa-3", "share_of_atoms": 0.214, "formation_energy_eV_per_atom": -0.016, "structure_is_from": "the Materials Project"}, {"formula": "Co", "share_of_atoms": 0.071}], "energy_above_that_mixture_meV_per_atom": 237}, "structure": {"cell": {"a": 7.413, "c": 12.983}, "sites": [["Dy", "2c", "1/3", "2/3", 0.25], ["Co", "2a", 0, 0, 0], ["C", "12k", 0.1183, 0.2366, 0.0834], ["N", "12k", 0.191, 0.382, 0.1362]], "relaxed_in": "r²SCAN", "before_relaxation": {"source": "a measured one from the Crystallography Open Database", "space_group": "P6_3/mmc", "cell": {"a": 7.4, "c": 13.044}, "sites": [["Dy", "2c", "1/3", "2/3", 0.25], ["Co", "2a", 0, 0, 0], ["C", "12k", 0.1188, 0.2376, 0.0844], ["N", "12k", 0.1912, 0.3824, 0.136]]}}, "measured": ["Measured at 473 K: a = 7.400 Å and c = 13.044 Å (Xin et al., Journal of the American Chemical Society, 2019; COD 4127329). That crystal was hot, and may have another form when cold. The relaxed one has no thermal expansion. The relaxed volume is 0.1% smaller. In the measured cell, the relaxed fractional coordinates put every atom within 0.02 Å of its measured place."], "notes_on_the_results": {"notes": ["The formation energy is relative to hcp Dy (taken without spin, though weak 5d moments would lower it by about 20 meV per atom), ferromagnetic fcc Co (lower in r²SCAN than its usual form), graphite and N₂ molecules.", "No moments survive from a start with parallel spins.", "The band gap is indirect, from M to Γ. The least direct gap lies at Γ."]}, "run_times": {"relaxation_and_ground_state": ["The learned potential PET-OMat, first guess at the structure, which DFT may not use (28 atoms): 11 s on 4 vCPUs (Intel Xeon).", "Our DFT code, r²SCAN single point, 3 runs (28 atoms): from 21 s (75 k-points) to 29 s (18 k-points, spin-polarised) on 4 vCPUs (AMD EPYC), summing to 77 s.", "Our DFT code, r²SCAN relaxation (28 atoms, 18 k-points, 5 steps): 12 s on 16 vCPUs (AMD EPYC).", "Our DFT code, r²SCAN single point with band energies, 2 runs (28 atoms, 18 k-points): 9 s (bands at 22 k-points) and 10 s (bands at 12 k-points) on 16 vCPUs (AMD EPYC).", "Together these used 14 vCPU-minutes."]}}